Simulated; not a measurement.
{"formula": "Mg2GeSe4", "space_group": "Pnma", "property": "relaxed structure and ground state", "method": {"name": "r²SCAN+D4", "program": "dft", "in_general": "The crystal is relaxed with density functional theory in a plane-wave PAW code, using r²SCAN+D4, with spin. That is r²SCAN, a meta-GGA functional, with the D4 correction for dispersion forces. DFT starts from a learned potential's guess (PET-MAD or PET-OMat) where that lies near the starting structure, and from the starting structure too where the guess goes far. A few collinear magnetic orders are tried wherever a moment survives, and the relaxation keeps the starting symmetry unless such an order lowers it. All this is at 0 K, for perfectly ordered crystals, without zero-point energy, spin–orbit coupling or a Hubbard U. D4 adds an attraction between pairs of atoms, whose strength goes by their elements, their numbers of neighbours and their estimated charges, and a term for triples. For many elements the pairs' strength can change abruptly with the number of neighbours, which put steps of up to 40 meV per atom in the energies of their measured crystals as we scaled the cells. Such steps turned up with Be, Na, Mg, K, Ca, Cr, Mn, Fe, Co, Ni, Rb, Sr, Tc, Ru, Pd, In, Sn, Cs, Ba, Eu, Re, Os, Tl and Pb, though seldom with some of them. Smaller ones, of up to about 7 meV per atom, also turned up with some of the other elements, most often Mo and W."}, "notes": ["The dispersion term of r²SCAN+D4 can change abruptly with an atom's number of neighbours. As we scaled measured crystals' cells, this put steps of up to 29 meV per atom in the energies of some with Mg. We didn't check this crystal or its elements' references for such a step. One could make its cell and energy wrong."], "values": {"volume_Å3_per_atom": 23.68, "density_g_per_cm3": 4.38, "formation_energy_eV_per_atom": -1.006, "band_gap_eV": 1.86, "least_direct_gap_eV": 2.01, "magnetic_order": "none"}, "structure": {"cell": {"a": 13.431, "b": 7.813, "c": 6.319}, "sites": [["Mg", "4a", 0, 0, 0], ["Mg", "4c", 0.2311, 0.25, 0.4966], ["Ge", "4c", 0.4117, 0.25, 0.9106], ["Se", "4c", 0.0716, 0.25, 0.7485], ["Se", "4c", 0.4073, 0.25, 0.2789], ["Se", "8d", 0.1684, 0.5148, 0.2451]], "relaxed_in": "r²SCAN+D4", "starting_structure": "a calculated one from the Materials Project", "before_relaxation": {"space_group": "Pnma", "cell": {"a": 13.5, "b": 7.854, "c": 6.338}, "sites": [["Mg", "4a", 0, 0, 0], ["Mg", "4c", 0.2308, 0.25, 0.4973], ["Ge", "4c", 0.4114, 0.25, 0.9104], ["Se", "4c", 0.0708, 0.25, 0.7481], ["Se", "4c", 0.4071, 0.25, 0.2784], ["Se", "8d", 0.1681, 0.5156, 0.245]]}}, "notes_on_the_results": {"notes": ["Relaxed Mg₂GeSe₄: space group Pnma, 28 atoms in the primitive cell, 23.68 Å³ per atom, 4.38 g/cm³", "Neighbours: Mg1 has 6 Se (2 at 2.70, 2 at 2.71 and 2 at 2.74 Å) [MgSe₆ octahedron, angles 83 to 97°]. Mg2 has 6 Se (1 at 2.67, 3 at 2.74 and 2 at 2.77 Å) [MgSe₆ octahedron, angles 82 to 98°]. Ge has 4 Se (1 at 2.33 and 3 at 2.37 Å) [GeSe₄ tetrahedron, angles 102 to 117°]. Se1 has 1 Ge at 2.37 Å and 3 Mg (1 at 2.67 and 2 at 2.70 Å). Se2 has 1 Ge at 2.33 Å and 3 Mg (2 at 2.71 and 1 at 2.74 Å). Se3 has 1 Ge at 2.37 Å and 3 Mg (2 at 2.74 and 1 at 2.77 Å). The shortest Mg–Ge distance is 3.46 Å and Mg–Mg 3.91 Å.", "Formation energy: −1.006 eV per atom, from hcp Mg (space group P6_3/mmc), Ge (space group Fd-3m) and trigonal Se (space group P3_121).", "Magnetism: no moments survive from a start with parallel spins.", "Band gap (r²SCAN+D4): 1.86 eV, indirect, from Γ to a point near k = (0, 0, 0.33). The least direct gap is 2.01 eV, at a point near k = (0, 0, 0.3). Here k is in the reciprocal axes of the conventional cell."]}, "run_times": {"this_calculation": ["The learned potential PET-MAD, first guess at the structure, which DFT may not use (28 atoms): 11 s on 4 vCPUs (Intel Xeon).", "r²SCAN+D4 single point (28 atoms, 18 k-points, spin-polarised): 38 s on 4 vCPUs (AMD EPYC).", "r²SCAN+D4 single point (28 atoms, 72 k-points): 17 s on 16 vCPUs (Intel Xeon).", "r²SCAN+D4 relaxation (28 atoms, 18 k-points, 5 steps): 10 s on 16 vCPUs (AMD EPYC).", "r²SCAN+D4 single point with band energies, 2 runs (28 atoms, 18 k-points): 11 s (bands at 23 k-points) and 15 s (bands at 37 k-points) on 16 vCPUs (AMD EPYC).", "Together these used 17 vCPU-minutes."]}}